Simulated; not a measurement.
{"formula": "InSb", "space_group": "F-43m", "property": "point defect", "of": {"defect": "Sb on In's site"}, "method": {"name": "HSE06 supercell at one k-point, with the atoms relaxed from where r²SCAN+rVV10 left them after a search in PBEsol, and corrected for its size, with r²SCAN+rVV10's changes of energy in a larger supercell of 128 atoms", "program": "VASP 6.6.1, with our DFT code for the band gap and the permittivities, our DFT code for the step to the valence-band top, and pydefect 0.10.1 for the correction", "known_error": "This sort of defect wasn't checked systematically, but donors' levels deeper than 0.1 eV were 0.3 eV from measured ones on average, and anion vacancies' 0.5 eV; those tests had no larger supercell and no relaxation in the hybrid. Any check of this hybrid's levels against measurement, here or in the notes, used r²SCAN's step from the supercell's highest filled level to the valence-band top. None was repeated with the hybrid's own step, which is used here. That step is calculated in our DFT code, and is taken to be the same in VASP."}, "notes": ["Charges from +2 to −4 were calculated, in a supercell of 54 atoms whose images lie 13.8 Å apart. There, at one mean-value k-point, away from Γ, VASP relaxed 24 defect structures with PBEsol, and then, with r²SCAN+rVV10, the best at each charge that the defect held. A relaxation stops, often at its first step in the second functional, once it is predicted to gain under 4 meV more in the first or 8 meV in the second, and that gain is counted. One that runs out of steps may have up to 50 meV left. The size correction (after Kumagai and Oba) uses a static permittivity of 16.0, from our DFT code's perturbation theory with r²SCAN. That functional gives this crystal a direct gap of only 0.12 eV, so the permittivity is a rough one, from a coarse k-mesh that avoids the points of high symmetry.", "Only the nearest neighbours are listed, so longer bonds may be left out.", "The remaining notes are on the crystal's structure and ground state.", "With spin–orbit coupling a gap in r²SCAN+rVV10 is usually too narrow, so it needn't be nearer the real one than the gap without."], "caution": "Some of these results are doubtful; see the notes after them.", "values": {"host_band_gap_eV": 0.36, "stable_charges": [2, 1, 0], "further_charges_may_be_stable": true, "transition_levels": [{"charges": "+2/+1", "above_valence_band_eV": 0.27, "below_conduction_band_eV": 0.09}, {"charges": "+1/0", "above_valence_band_eV": null, "below_conduction_band_eV": null}]}, "structure": {"cell": {"a": 6.521}, "sites": [["In", "4a", 0, 0, 0], ["Sb", "4c", 0.25, 0.25, 0.25]], "relaxed_in": "r²SCAN+rVV10", "starting_structure": "a measured one from the Crystallography Open Database"}, "ground_state": {"method": "r²SCAN+rVV10", "program": "our DFT code", "energy_above_hull_meV_per_atom": 0, "magnetic_order": "none"}, "notes_on_the_results": {"notes": ["VASP then relaxed the perfect cell and seven of the defect's structures in HSE06, on the same lattice but without dispersion forces. The perfect cell's atoms hardly moved. The valence-band top is the perfect cell's highest level, moved by HSE06's own step from its k-point to the true top, and the gap of 0.4 eV is HSE06's by our DFT code. Spin–orbit coupling is left out, and may narrow that gap by up to a few tenths of an eV. The step from the perfect cell's highest filled level to the valence-band top is 0.17 eV, by two HSE06 runs in our DFT code on r²SCAN+rVV10's structures: the perfect supercell at its one k-point, and the crystal's own cell on a k-mesh. Having only one k-point shifts that level, usually downwards through the exact exchange, and counting the step from it cancels that error.", "With r²SCAN+rVV10, VASP also relaxed the states that are stable or nearly so in a larger supercell, of 128 atoms whose images lie 18.4 Å apart, and corrected them likewise. That changed their energies by −0.03 eV at +2, +0.02 eV at +1 and +0.09 eV at 0. HSE06 wasn't run in that cell, and its energies at those charges are given the same changes.", "As the Fermi level rises through the gap, the defect's charge goes from +2 to +1, then 0. (+2/+1) lies 0.27 eV above the valence-band top and 0.09 eV below the conduction-band bottom. (+1/0) isn't settled: at a charge of 0, a further electron may well be held like the one before it, but this method can't show by how much. It isn't known whether the defect can turn negative.", "Counting from the valence-band top, the study from r²SCAN+rVV10's energies, in the same gap, has (+2/+1) at 0.15 eV; (+1/0) not settled.", "At a charge of +2, it has 4 Sb at 2.85 Å, where In had 4 Sb at 2.82 Å. At a charge of +1, with one unpaired electron and 76% of the atoms' spin on five Sb, it has 4 Sb at 2.89 to 2.92 Å, where In had 4 Sb at 2.82 Å.", "The defect's own relaxation in HSE06 gained 0.01 eV at +2, 0.00 eV at +1, 0.01 eV at 0, 0.03 eV at −1, 0.25 eV at −2, 0.36 eV at −3 and 0.39 eV at −4.", "That near the valence-band top, and at so high a charge, (+2/+1) may not lie in the gap at all, given the error of the correction for the cell's size.", "These further numbers aren't settled. By HSE06's own states, at +2, +1, 0, −1, −2, −3 and −4, (+1/0) lies 0.24 eV inside the conduction band.", "The remaining notes are on the crystal's structure and ground state.", "In r²SCAN+rVV10, a gap as narrow as this crystal's is often half the real one, or less."]}, "run_times": {"this_property": ["Our DFT code, r²SCAN single point, 2 runs (2 atoms): 3 s (8×8×8 k-mesh) and 7 s (5×5×5 k-mesh) on 4 vCPUs (Intel Xeon).", "Our DFT code, r²SCAN single point with band energies, 4 runs (2 atoms, 7×7×7 k-mesh): from 4 s (bands at 4 k-points) to 12 s (bands at 2 k-points) on 4 vCPUs (Intel Xeon), summing to 30 s.", "Our DFT code, HSE06 single point (2 atoms, 6×6×6 k-mesh): 5 s on 16 vCPUs (Intel Xeon).", "Our DFT code, HSE06 single point with band energies, 3 runs (2 atoms, 6×6×6 k-mesh, bands at 2 k-points): 9 to 46 s each on 16 vCPUs (Intel Xeon), summing to 65 s.", "Our DFT code, r²SCAN DFPT permittivity and Born charges with their ground state (2 atoms, 5×5×5 k-mesh): 37 s on 4 vCPUs (Intel Xeon).", "Our DFT code, r²SCAN DFPT Γ-point phonons with their ground state (2 atoms, 5×5×5 k-mesh): 40 s on 4 vCPUs (Intel Xeon).", "pydefect, finite-size charge corrections, 41 runs: 1 to 3 s each on 4 vCPUs (AMD EPYC), summing to 89 s.", "Our DFT code, HSE06 single point of the perfect supercell for the step to the valence-band top (54 atoms, 1 k-point): 20 s on 16 vCPUs (Intel Xeon).", "Our DFT code, HSE06 single point with band edges for the step to the valence-band top (2 atoms, 392 k-points): 8 s on 16 vCPUs (Intel Xeon).", "Its runs, timed or not, include those on the perfect crystal, and the semilocal search for the defect's structures."]}}